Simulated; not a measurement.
{"property": "core-level binding energies and their shifts (XPS)", "surface": "dried amorphous SiO₂, with strained, exposed Si and 1.4 free OH per nm²", "species": "MoOCl4 (tetrachlorooxomolybdenum), adsorbed whole. Its Mo is bonded to 1 O of the surface; 1 of its Cl is bonded to 1 Si of the surface. It accepts 1 hydrogen bond.", "structure_from": "r²SCAN+rVV10 in our DFT code relaxed it, after a search with a learned potential. It's the lowest structure found in which the adsorbate stays whole, but the search also met a lower product of a reaction.", "series": ["Core levels after adsorption of compounds of Mo on dried amorphous SiO₂, with strained, exposed Si and 1.4 free OH per nm², changing the ligands", "Core levels after adsorption of MoOCl4 on amorphous SiO₂, changing how the surface is ended"], "slab": "The slab was cut from a glass that the learned potential PET-MAD-S 1.6 quenched from the melt, and that r²SCAN+rVV10 relaxed to zero stress. Its lower part is held, and the cut bonds there are capped with H or OH. That potential chose which silanols to condense, and annealed the top, and r²SCAN+rVV10 then chose among several forms. Here its cell has 59 O, 29 Si, 8 H, Mo and 4 Cl in all, on 1.45 nm², which makes 0.69 of the added species per nm². This is one patch of 1.5 nm² of one glass, whose sites differ from each other and from other patches'. It has strained small rings, and hollows about 5 Å deep. Its two silanols are a vicinal pair, with no hydrogen bond. One top Si is strongly flattened, and may be unusually reactive. The clean face is metastable, as a rearranged form of a slab of 95 atoms lies about 2.4 eV lower in r²SCAN+rVV10.", "definition": "A binding energy is the energy that takes one electron out of that atom's core shell, with the other electrons relaxed and the nuclei held, as in the main line of an X-ray photoelectron spectrum (XPS). It counts from the clean face's vacuum level, with the substrate's own lines held where they are on the clean face, as spectra are aligned in practice. A measured spectrum counts from the sample's Fermi level, and so lies several eV lower, so it's the distances between the lines here, the substrate's included, that compare with one. A shift is this line less the other, so that a positive one is a higher binding energy. Its initial-state part is the change in the depth of the shell's Kohn–Sham level without a hole, and its final-state part is the rest, which is negative where the hole is better screened. Satellites, multiplets and vibrations are left out.", "method": "Plane-wave PAW DFT in VASP 6.6.1, in r²SCAN, HSE06 and PBEsol, all on that one structure, with a cutoff of 450 eV, real-space projectors, Gaussian smearing of 0.05 eV, the Γ point, and the Coulomb kernel cut off across the vacuum. The PAW files are O, Si_GW, H, Mo_sv and Cl_GW. Each energy is the difference of two self-consistent total energies, with and without the hole (ΔSCF). The hole is spherical and has no spin, and the rest of the core is frozen. The runs have no spin. The electron leaves the slab. Our own classical correction turns the thin slab, with a hole in every cell, into a thick solid with one hole. It treats the hole as a charge in a layered dielectric (after Komsa and Pasquarello, Phys. Rev. Lett. 110, 095505, 2013), whose permittivity is the slab's own answer to a field in r²SCAN. With a hole the bands' fillings are held, with few or no empty bands, so VASP's warnings of too few bands and of their order are expected. The energy is minimised until a step gains under 3 meV, or for at most 16 steps (twice, if those still gain over 30), in PBEsol from the ground state's orbitals, and then in each other functional from the last one's. That aims at the state which grows out of the ground state, though where the hole pulls an empty level down, electrons can drift into it. Charges are Bader's, from critic2, and count the hole's own. They're only a rough guide to a shift, since a hole makes its atom's basin swell, and the border between two atoms of one element moves easily. So a species' gain of Bader electrons overstates what the hole draws from the slab, most of all where its atom is bonded to the surface. A bond here is a distance within about 0.4 Å of the sum of two covalent radii.", "scale": "", "known_errors": "Our lab check was on OH, water and small molecules on oxides, half of them on TiO₂. r²SCAN missed 14 measured shifts between two lines of one element in one sample by 0.30 eV on average, or 11% of their mean size (HSE06 by 0.31 eV and PBEsol by 0.29 eV), and by 1.1 at most, and had the right sign in 14 of the 14 of 0.2 eV or more. It missed 4 distances between lines of unlike elements by 0.34 eV on average, or 0.16% (HSE06 by 0.26 eV and PBEsol by 0.53 eV), and by 0.5 at most. That met our own marks. It had no case like this one, with such a species on this sort of substrate, so these values' errors may be larger. A transition metal's own line in a compound is less sure: r²SCAN missed 6 measured shifts of Ti, Cr, Fe and Co between gases by 0.45 eV on average, or 18% (HSE06 by 0.30 eV). The scale of Mo is set in a metallic crystal, and carries over to other materials less well. On such scales r²SCAN's binding energies of gases were off from measurements by -0.1 to +0.1 eV for Sn, -1.2 to -0.3 eV for Ti, -1.1 to -0.3 eV for Cr, +0.3 to +0.4 eV for Fe and +0.2 to +0.9 eV for Co (at most 0.3%), and no other element was tested. A distance between such a line and another element's has that error too, and shifts between like compounds should be surer. On the molecules by which we chose the PAW files, r²SCAN's shifts differed on average from those of all-electron PySCF, whose whole core relaxes, by 0.17 eV for Mo (3%; 4 molecules; 0.04 eV in the final-state part alone), 0.09 eV for Cl (3%; 7 molecules; 0.03 eV in the final-state part alone), 0.03 eV for O (2%; 8 molecules; 0.05 eV in the final-state part alone) and 0.18 eV for Si (7%; 6 molecules; 0.11 eV in the final-state part alone). In tests on a few insulators and semiconductors, a line moved by 0.03 eV on average and 0.16 at most with the holes twice as far apart, at the same coverage (21 holes, in PBEsol); by 0.03 eV on average and 0.10 at most with a thicker slab (9 holes, in PBEsol); by 0.01 eV on average and 0.08 at most with a finer k-mesh (15 holes, in PBEsol); by 0.03 eV on average and 0.13 at most with a cutoff of 600 eV and exact projectors (9 holes, in r²SCAN). Between our thin slabs of one compound, the distance of the substrate's own lines from each other varies by up to about 0.4 eV (0.7 in SrTiO₃). No shift of a surface species from a free molecule was checked against measurements, and such a one also has the error of the face's vacuum level. The lines are for this coverage, and include the field of the species in the other cells. In three PBEsol tests outside metals, a quarter of the coverage moved a line by 0.14 to 0.37 eV, or 14 to 27% of the species' change to the vacuum level. A line also depends on its structure: bonds 0.02 Å shorter moved one molecule's Hf 4f by 0.22 eV.", "substrate": {"about": "Its own lines are of a hole on one atom near the clean slab's middle, which is only 5 Å under its outermost atoms, moved by their initial-state shifts to the mean of that element's atoms there.", "binding_energy_eV": {"Si 2p3/2": {"r²SCAN": 108.81, "HSE06": 108.85, "PBEsol": 108.57}, "O 1s": {"r²SCAN": 538.17, "HSE06": 538.16, "PBEsol": 538.18}}, "standard_deviation_of_those_atoms'_levels_in_r²SCAN_eV": {"Si": 0.18, "O": 0.16}, "electronic_permittivity_in_the_slab's_middle_in_r²SCAN": 2.3, "change_of_the_vacuum_level_from_the_clean_face's_in_r²SCAN_eV": -0.35}, "lines": [{"line": "Mo 3d5/2", "atom": "Mo1", "which_is": "Mo in MoOCl4, bonded to O and 4 Cl, and to O of the surface", "atoms_like_it_with_itself": 1, "bond_lengths_ang": {"O": [1.66], "Cl": [2.24, 2.29, 2.3, 2.51], "surface O": [2.25]}, "height_over_the_clean_face's_outermost_heavy_atom_ang": 1.7, "binding_energy_eV": {"r²SCAN": null, "HSE06": null, "PBEsol": null}}, {"line": "Cl 2p3/2", "atom": "Cl2", "which_is": "Cl in MoOCl4, bonded to Mo, and to Si of the surface", "atoms_like_it_with_itself": 1, "bond_lengths_ang": {"Mo": [2.51], "surface Si": [2.24]}, "height_over_the_clean_face's_outermost_heavy_atom_ang": 0.5, "binding_energy_eV": {"r²SCAN": 206.26, "HSE06": 206.34, "PBEsol": 206.21}, "shifts": [{"from": "free MoOCl4's Cl bonded to Mo", "eV": {"r²SCAN": 0.47, "HSE06": 0.5, "PBEsol": 0.4}, "initial-state_part_in_r²SCAN_eV": 0.95, "final-state_part_in_r²SCAN_eV": -0.48}], "in_r²SCAN": {"bader_charge_without_and_with_the_hole_e": [-0.61, 0.03], "species'_gain_of_bader_electrons_with_the_hole": 0.16, "correction_for_the_hole's_images_already_included_eV": 2.36}}, {"line": "O 1s", "atom": "O3", "which_is": "O in MoOCl4, bonded to Mo", "atoms_like_it_with_itself": 1, "bond_lengths_ang": {"Mo": [1.66]}, "height_over_the_clean_face's_outermost_heavy_atom_ang": 3.2, "rerun": "So r²SCAN and HSE06 were run again from r²SCAN's own ground state, which stops sooner, with less of that transfer, and those are the values here. Where a transfer is real, the first value may be the better one. PBEsol's correction for the images takes the new dipole too. At first r²SCAN gave 538.47 eV.", "doubt": "Its energy was slow to settle, probably as electrons drifted into a level that the hole pulls down. So every functional's value may include some or all of that transfer, and a measured line may be split, or lie higher. ", "binding_energy_eV": {"r²SCAN": 538.55, "HSE06": 538.78, "PBEsol": 538.47}, "shifts": [{"from": "the substrate's own line", "eV": {"r²SCAN": 0.38, "HSE06": 0.62, "PBEsol": 0.29}, "initial-state_part_in_r²SCAN_eV": 2.41, "final-state_part_in_r²SCAN_eV": -2.03}, {"from": "free MoOCl4's O bonded to Mo", "eV": {"r²SCAN": -0.57, "HSE06": -0.44, "PBEsol": -0.65}, "initial-state_part_in_r²SCAN_eV": 0.39, "final-state_part_in_r²SCAN_eV": -0.96}], "in_r²SCAN": {"bader_charge_without_and_with_the_hole_e": [-0.64, -0.45], "species'_gain_of_bader_electrons_with_the_hole": 0.28, "correction_for_the_hole's_images_already_included_eV": 2.43}}, {"line": "Cl 2p3/2", "atom": "Cl4", "which_is": "Cl in MoOCl4, bonded to Mo", "atoms_like_it_with_itself": 2, "bond_lengths_ang": {"Mo": [2.3]}, "height_over_the_clean_face's_outermost_heavy_atom_ang": 1.5, "doubt": "Its energy was slow to settle, probably as electrons drifted into a level that the hole pulls down. So every functional's value may include some or all of that transfer, and a measured line may be split, or lie higher. ", "binding_energy_eV": {"r²SCAN": 205.46, "HSE06": 205.57, "PBEsol": 205.44}, "shifts": [{"from": "free MoOCl4's Cl bonded to Mo", "eV": {"r²SCAN": -0.33, "HSE06": -0.27, "PBEsol": -0.37}, "initial-state_part_in_r²SCAN_eV": 0.54, "final-state_part_in_r²SCAN_eV": -0.87}], "in_r²SCAN": {"bader_charge_without_and_with_the_hole_e": [-0.41, 0.11], "species'_gain_of_bader_electrons_with_the_hole": 0.18, "correction_for_the_hole's_images_already_included_eV": 2.43}}, {"line": "Cl 2p3/2", "atom": "Cl5", "which_is": "Cl in MoOCl4, bonded to Mo", "atoms_like_it_with_itself": 1, "bond_lengths_ang": {"Mo": [2.24]}, "height_over_the_clean_face's_outermost_heavy_atom_ang": 2.2, "doubt": "Its energy was slow to settle, probably as electrons drifted into a level that the hole pulls down. So every functional's value may include some or all of that transfer, and a measured line may be split, or lie higher. ", "binding_energy_eV": {"r²SCAN": 206.01, "HSE06": 206.13, "PBEsol": 205.96}, "shifts": [{"from": "free MoOCl4's Cl bonded to Mo", "eV": {"r²SCAN": 0.22, "HSE06": 0.29, "PBEsol": 0.15}, "initial-state_part_in_r²SCAN_eV": 1.08, "final-state_part_in_r²SCAN_eV": -0.86}], "in_r²SCAN": {"bader_charge_without_and_with_the_hole_e": [-0.37, 0.14], "species'_gain_of_bader_electrons_with_the_hole": 0.19, "correction_for_the_hole's_images_already_included_eV": 2.45}}, {"line": "Si 2p3/2", "atom": "Si6", "which_is": "surface Si bonded to 4 O, and to Cl of the species", "atoms_like_it_with_itself": 1, "bond_lengths_ang": {"O": [1.66, 1.68, 1.68, 1.9], "species Cl": [2.24]}, "height_over_the_clean_face's_outermost_heavy_atom_ang": -1.5, "binding_energy_eV": {"r²SCAN": 109.71, "HSE06": 109.82, "PBEsol": 109.4}, "shifts": [{"from": "the substrate's own line", "eV": {"r²SCAN": 0.9, "HSE06": 0.97, "PBEsol": 0.82}, "initial-state_part_in_r²SCAN_eV": 1.36, "final-state_part_in_r²SCAN_eV": -0.46}], "in_r²SCAN": {"bader_charge_without_and_with_the_hole_e": [3.18, 3.15], "correction_for_the_hole's_images_already_included_eV": 2.25}}, {"line": "O 1s", "atom": "O7", "which_is": "surface O bonded to 2 Si, and to Mo of the species", "atoms_like_it_with_itself": 1, "bond_lengths_ang": {"Si": [1.67, 1.9], "species Mo": [2.25]}, "height_over_the_clean_face's_outermost_heavy_atom_ang": -0.5, "binding_energy_eV": {"r²SCAN": 537.75, "HSE06": 537.79, "PBEsol": 537.78}, "shifts": [{"from": "the substrate's own line", "eV": {"r²SCAN": -0.42, "HSE06": -0.37, "PBEsol": -0.39}, "initial-state_part_in_r²SCAN_eV": 0.45, "final-state_part_in_r²SCAN_eV": -0.87}], "in_r²SCAN": {"bader_charge_without_and_with_the_hole_e": [-1.54, -0.93], "correction_for_the_hole's_images_already_included_eV": 2.31}}], "agreement_of_the_functionals": {"shifts_whose_sign_they_agree_on": 7, "shifts_whose_sign_they_disagree_on": 0, "their_mean_span": "0.15 eV, or 33% of the shifts' mean size"}, "clean_face's_top_atoms'_binding_energies_in_r²SCAN_eV": ["O bonded to H and Si, 0.3 Å deep: 538.64", "Si bonded to 4 O, 1.1 Å deep: 109.34", "O bonded to 2 Si, 1.6 Å deep: 537.91"], "structure": {"about": "In Å, with z along the outward normal. The atoms with lines are numbered, and the rest of the species and the slab's nearest atoms follow.", "cell_ang": [[12.048, 0.0, 0.0], [-0.184, 12.041, 0.0], [0.0, 0.0, 24.0]], "atoms": ["Mo1 0.00 0.00 0.00", "Cl2 1.58 -1.54 -1.20", "O3 0.61 -0.47 1.47", "Cl4 -1.47 -1.76 -0.18", "Cl5 -1.65 1.45 0.47", "Si6 0.60 -1.23 -3.19", "O7 -0.20 0.20 -2.23", "Cl 1.59 1.63 -0.32", "O 1.30 -0.05 -4.12", "Si -1.44 1.09 -2.91", "O 1.56 -2.49 -3.74", "O -0.93 -1.94 -3.20", "H 3.11 2.79 -1.78", "O -2.67 -0.04 -2.72", "O -1.12 2.61 -2.38", "O -1.66 1.39 -4.47", "O -0.75 -0.68 -5.76", "O 3.41 3.70 -1.79", "Si -2.56 -1.58 -3.32", "Si 1.60 0.57 -5.59", "Si 2.73 -2.99 -4.75", "O -0.58 -3.31 -5.52", "O -3.78 -2.53 -2.73", "Si -1.53 -2.07 -5.93"]}, "run_times": ["the ground state of a slab in VASP, in PBEsol and then r²SCAN and then HSE06, with its answer to a field (101 atoms): 1,420 s on 16 vCPUs (Intel Xeon).", "a core hole of a slab in VASP, in PBEsol and then r²SCAN and then HSE06, 7 runs (101 atoms): 639 to 1,624 s each on 16 vCPUs (AMD EPYC, Intel Xeon).", "a core hole of a slab in VASP, in r²SCAN and then HSE06, 2 runs (101 atoms): 983 to 1,294 s each on 16 vCPUs (AMD EPYC)."]}